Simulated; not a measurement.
{"material": "amorphous Zn₆₈W₂₀In₁₂ oxide", "nominal_atomic_percent": {"In": 4.88, "O": 59.35, "W": 8.13, "Zn": 27.64}, "how_its_cells_were_made": "The learned potential PET-MAD-S 1.6 cooled 6 melts of about 100 atoms (starting temperature 2500 to 4200 K) at 55 to 93 K/ps, with its pressure corrected to DFT's, to 45% of their starting temperature, and then to 300 K in a few ps. VASP, in r²SCAN+rVV10 without spin, then relaxed each glass's atoms and volume at 0 K. Springs kept the hot anions from pairing. So fast a quench leaves more disorder than a real glass has, and the composition may really crystallise or unmix.", "cell": "Number 3 of 6. One cell's values scatter about the glass's.", "atoms_in_the_cell": {"In": 4, "O": 57, "W": 8, "Zn": 27}, "structure": {"method": "A learned potential's quench, last relaxed in r²SCAN+rVV10 by our DFT code.", "cubic_cell_side_angstrom": 10.659, "positions_angstrom": {"In": [[0.46, 3.05, 4.48], [10.29, 0.95, 7.63], [6.98, 8.13, 4.14], [1.83, 9.98, 9.29]], "O": [[2.5, 2.18, 5.3], [3.32, 6.17, 5.96], [6.55, 3.69, 2.12], [7.97, 1.5, 4.2], [9.66, 10.48, 0.68], [10.31, 9.52, 3.47], [1.92, 8.32, 0.13], [1.69, 0.81, 7.85], [8.44, 6.27, 6.95], [6.62, 3.74, 6.69], [6.38, 9.91, 4.92], [6.23, 7.04, 5.87], [9.65, 7.19, 1.45], [8.05, 8.95, 6.9], [8.65, 2.21, 1.13], [10.63, 6.77, 9.24], [9.15, 4.12, 5.24], [5.5, 5.62, 0.52], [1.17, 7.16, 3.72], [9.95, 1.83, 9.61], [3.66, 5.52, 2.43], [3.7, 3.15, 0.26], [3.8, 10.36, 10.13], [10.34, 9.72, 8.69], [1.66, 4.83, 8.93], [3.07, 9.57, 5.65], [5.44, 8.14, 0.51], [6.28, 5.92, 8.28], [0.05, 1.26, 5.49], [8.31, 1.41, 7.32], [7.93, 7.73, 9.25], [5.47, 0.64, 7.31], [1.46, 5.77, 0.79], [0.59, 3.19, 0.64], [0.16, 6.68, 6.2], [1.41, 4.46, 3.35], [7.1, 10.53, 9.84], [3.51, 6.34, 9.56], [2.0, 8.07, 8.23], [4.09, 3.94, 7.61], [0.78, 4.16, 6.34], [6.44, 2.83, 9.49], [9.34, 4.58, 2.68], [7.45, 9.45, 2.48], [1.58, 0.65, 0.47], [4.43, 4.2, 4.59], [0.35, 9.21, 5.99], [4.1, 8.15, 2.55], [0.06, 1.61, 2.7], [8.95, 7.45, 4.45], [9.42, 4.21, 8.16], [5.48, 8.49, 8.06], [6.39, 6.46, 3.05], [8.32, 4.82, 10.62], [3.15, 2.29, 2.57], [5.11, 1.42, 4.54], [5.49, 0.91, 1.54]], "W": [[3.83, 2.59, 4.19], [6.99, 7.6, 7.5], [9.79, 5.11, 6.59], [10.63, 1.4, 0.88], [5.01, 6.63, 1.94], [10.59, 8.11, 4.62], [1.72, 6.67, 9.9], [8.21, 3.89, 1.52]], "Zn": [[5.62, 2.77, 0.61], [6.37, 9.89, 0.89], [3.62, 8.97, 0.88], [3.64, 4.27, 9.42], [2.71, 5.79, 4.16], [0.03, 8.08, 7.69], [5.39, 2.51, 7.67], [2.34, 4.0, 1.54], [9.58, 0.56, 4.04], [7.35, 4.33, 8.56], [7.7, 2.7, 5.61], [2.43, 4.76, 7.04], [9.23, 8.96, 1.85], [0.18, 3.7, 9.45], [7.93, 1.6, 9.36], [3.02, 7.93, 6.6], [0.17, 5.92, 2.33], [9.01, 6.67, 10.42], [5.24, 5.19, 6.34], [5.38, 6.92, 9.67], [5.35, 10.28, 8.94], [4.72, 10.36, 5.75], [3.56, 1.22, 0.78], [1.81, 0.28, 5.96], [8.72, 9.52, 9.62], [7.28, 0.07, 6.45], [6.55, 0.58, 3.25]]}}, "density": {"method": "The volume that VASP's r²SCAN+rVV10 gave after the learned potential's quench.", "known_error": "It was 4% from the measured density (root mean square) in 45 oxide glasses and dense films.", "g_per_cm3": 6.32}, "thermal_conductivity": {"method": "Calculated by the harmonic theory of Allen and Feldman, in r²SCAN+rVV10 without spin, by our plane-wave PAW DFT code. That relaxed the cell's atoms again at its volume, to 0.003 eV/Å, and found its force constants by perturbation theory, at 500 eV and Γ. They were interpolated to 4×4×4 wavevectors, with the long-ranged forces of the Born charges. A mode's diffusivity sums its couplings to the others by the heat flux, and we gave that sum's delta function a Gaussian's standard deviation of 0.98 meV, which is four spacings of the lower half of the modes. The modes have Bose–Einstein statistics, and the structure is frozen at every temperature. Anharmonicity, the long free paths of sound waves, any electrons' heat and a film's interfaces are left out.", "known_error": "It usually reads low, and it failed its check on films. For about 55 bulk oxide glasses at room temperature, it gave a median 0.8 of the measured value, and 0.65 to 1.1 for eight in ten. About a quarter of those were measured as diffusivities, which we multiplied by our own heat capacities. For 19 oxide and nitride films the median was 0.8 too, but that range was 0.5 to 1.6, and it predicted the changes between one laboratory's films no better than assuming none. In–Zn and In–Ga–Zn oxides read 0.45 to 0.75, and no oxide of Hf or Zr could be checked. Other temperatures are nearly unchecked, and the cold values can be much lower still, as Si₃N₄'s was at 100 K.", "at_300_k_w_per_m_k": 0.665, "along_x_y_and_z_at_300_k_w_per_m_k": [0.657, 0.707, 0.632], "by_temperature_w_per_m_k": {"100 K": 0.392, "150 K": 0.505, "200 K": 0.58, "250 K": 0.63, "300 K": 0.665, "400 K": 0.708, "500 K": 0.732, "600 K": 0.747}}, "dielectric_response": {"method": "Perturbation theory in r²SCAN+rVV10 by our DFT code, on a shifted 2×2×2 mesh, with the ions' part from the harmonic modes at Γ. One soft mode can dominate that part in a cell.", "known_error": "These weren't themselves checked against measurements. In 356 oxide cells both constants were a median 2% above those of a method in VASP, whose static constant erred by about 25% against measured oxides. That one was 1.6 to 1.8 times too high for five of nine films with much La or Zr, and only 0.4 to 0.6 of the four highest measured constants, those of Nb₂O₅, SrTa₂O₆, LaLuO₃ and a bismuth borate.", "electronic_dielectric_constant": 4.2, "static_dielectric_constant": 14.6, "mean_born_charges_e": {"In": 3.4, "O": -2.05, "W": 5.48, "Zn": 2.2}}, "run_times": ["r²SCAN+rVV10 relaxation, perturbation theory with a field and Allen–Feldman sums in our DFT code (96 atoms): 477 s on 16 vCPUs (AMD EPYC)."]}